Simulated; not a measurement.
{"formula": "Pd2TiIn", "space_group": "P4/mmm", "property": "plasma frequency and Fermi velocity", "method": {"name": "r²SCAN", "program": "The DFT code and BoltzTraP2 26.3.1", "known_error": "In our tests on 28 metals, its plasma frequencies missed the measured ones by 13% in the median and were mostly too high, most of all in the magnets Fe and FeSn, at 1.7 and 2.6 times the measured."}, "notes": ["BoltzTraP2 interpolated the bands from 664 irreducible k-points. The sums over the Fermi surface are at 300 K, without spin–orbit coupling. The plasma frequency is Drude's, unscreened. All electrons are taken to have one mean free path λ, which isn't calculated. Correlations that make electrons heavier are left out."], "structure": {"cell": {"a": 3.251, "c": 6.321}, "sites": [["Pd", "2g", 0, 0, 0.2207], ["Ti", "1c", 0.5, 0.5, 0], ["In", "1d", 0.5, 0.5, 0.5]], "relaxed_in": "r²SCAN", "starting_structure": "a calculated one from the Alexandria database"}, "values": {"plasma_frequency_eV": 3.97, "rms_fermi_velocity_1e5_m_per_s": 4.57, "resistivity_times_mean_free_path_1e-16_ohm_m2": 16.8, "lowest_plasma_frequency_eV": 2.81, "highest_plasma_frequency_eV": 4.44, "resistivity_times_mean_free_path_along_best_axis_1e-16_ohm_m2": 13.8, "resistivity_times_mean_free_path_along_worst_axis_1e-16_ohm_m2": 30.0}, "ground_state": {"method": "r²SCAN", "program": "dft", "energy_above_hull_meV_per_atom": 23, "magnetic_order": "none"}, "notes_on_the_results": {"notes": ["The plasma frequency is 4.44 eV in the ab plane and 2.81 along c, with a root mean square of 3.97. On their own k-mesh, these sums have 0.48 states per eV and atom at the Fermi level.", "The resistivity times λ is 13.8 × 10⁻¹⁶ Ω m² in the ab plane and 30.0 along c, with a harmonic mean of 16.8.", "The remaining notes are on the crystal's structure and ground state.", "The crystal lies 23 meV per atom above another structure of this formula, one from the Materials Project in space group Fm-3m."]}, "run_times": {"this_property": ["r²SCAN single point with band energies, 5 runs (4 atoms, 648 k-points): from 5 s (bands at 108 k-points) to 13 s (bands at 320 k-points) on 4 vCPUs (Intel Xeon), summing to 52 s.", "BoltzTraP2, band interpolation and Boltzmann transport, 3 runs (4 atoms, 4 bands): from 9 s (108 irreducible k-points) to 10 s (664 irreducible k-points) on 4 vCPUs, summing to 29 s.", "Together these used 5.4 vCPU-minutes."]}}